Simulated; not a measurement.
{"formula": "Li4ZnSeO6", "space_group": "C2", "property": "Bader charges", "method": {"name": "r²SCAN, with Bader's analysis of the density", "program": "our DFT code", "known_error": "In our tests on over 100 crystals, our DFT code's and VASP's mean charges of an element differed by 0.01 e in the median, and by about 0.3 e at most, in perchlorates, where our DFT code's match a calculation with all the electrons."}, "notes": ["A Bader charge is not an oxidation state: in a salt it's usually smaller, and in an alloy it also counts how the atoms share the space.", "Our own script averages the atoms' charges, and gives any maximum of the density on a bond between two like atoms of a non-metal or metalloid to those atoms.", "The remaining notes are on the crystal's structure and ground state.", "The gap in r²SCAN is typically 20 to 30% too narrow, by our tests."], "structure": {"cell": {"a": 5.08, "b": 8.76, "c": 5.024, "beta": 110.42}, "sites": [["Li", "2a", 0, 0, 0], ["Li", "2a", 0, 0.3151, 0], ["Li", "2a", 0, 0.6649, 0], ["Li", "2b", 0, 0.8277, 0.5], ["Zn", "2b", 0, 0.4929, 0.5], ["Se", "2b", 0, 0.1599, 0.5], ["O", "4c", 0.2192, 0.1596, 0.2844], ["O", "4c", 0.2184, 0.3075, 0.729], ["O", "4c", 0.2225, 0.0152, 0.7289]], "relaxed_in": "r²SCAN", "starting_structure": "a calculated one from the Open Quantum Materials Database"}, "values": {"mean_charges_e": {"Li": 0.9, "Zn": 1.34, "Se": 2.85, "O": -1.3}, "mean_basin_volumes_Å3": {"Li": 2.9, "Zn": 8.5, "Se": 6.3, "O": 13.0}}, "ground_state": {"method": "r²SCAN", "program": "our DFT code", "energy_above_hull_meV_per_atom": 22, "magnetic_order": "none"}, "run_times": {"this_property": ["Our DFT code, r²SCAN single point with Bader charges (12 atoms, 360 k-points): 39 s on 4 vCPUs (Intel Xeon)."]}}